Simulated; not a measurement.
{"formula": "HgZnS2", "space_group": "Pmn2_1", "property": "point defect", "of": {"defect": "La on Hg's site"}, "method": {"name": "r²SCAN supercell at one k-point, searched from several starting structures in PBEsol, corrected for its size, and set against HSE06's band edges", "program": "VASP 6.6.1, with our DFT code for the band edges and the permittivity, and pydefect 0.10.1 for the correction"}, "notes": ["Charges from +1 to −1 were calculated, in a supercell of 48 atoms whose images lie 9.6 Å apart. There, at one mean-value k-point, away from Γ, VASP relaxed eleven defect structures with PBEsol, and then, with r²SCAN, the best at each charge that the defect held. A relaxation stops, often at its first step in the second functional, once it is predicted to gain under 4 meV more in the first or 8 meV in the second, and that gain is counted. One that runs out of steps may have up to 50 meV left. The size correction (after Kumagai and Oba) uses a static permittivity of 12.1 to 14.9 by axis.", "Only the nearest neighbours are listed, so longer bonds may be left out."], "caution": "Some of these results are doubtful; see the notes after them.", "values": {"host_band_gap_eV": 1.49, "stable_charges": [1, 0], "transition_levels": [{"charges": "+1/0", "above_valence_band_eV": 1.48, "below_conduction_band_eV": 0.01, "kind": "shallow donor"}], "formation_energy_with_fermi_level_at_valence_band_top_eV": {"+1": 0.15, "0": 1.64, "-1": 3.79}, "formation_energy_with_fermi_level_in_mid_gap_eV": 0.9, "growth_for_these_energies": {"favours_the_defect": "most", "chemical_potentials_from_elements_at_0_K_eV": {"La": -5.57, "Hg": 0.0}, "in_equilibrium_with": ["the phases into which the crystal would decompose, in its place", "elemental Hg", "solid HgS from the Materials Project", "solid La₂S₃ from the Materials Project"]}}, "structure": {"cell": {"a": 3.957, "b": 7.012, "c": 6.495}, "sites": [["Hg", "2a", 0, 0.1002, 0], ["Zn", "2a", 0, 0.4212, 0.4962], ["S", "2a", 0, 0.1066, 0.6062], ["S", "2a", 0, 0.4409, 0.1331]], "relaxed_in": "r²SCAN", "starting_structure": "a calculated one from the Alexandria database"}, "ground_state": {"method": "r²SCAN", "program": "our DFT code", "energy_above_hull_meV_per_atom": 39, "magnetic_order": "none"}, "notes_on_the_results": {"notes": ["Aligned by the mean electrostatic potential, HSE06's valence-band top lies 0.37 eV below r²SCAN's, and its conduction-band bottom 0.24 eV above r²SCAN's, whose gap is 0.89 eV with the supercell's settings. These values leave out spin–orbit coupling, which hardly changes the ground state's gap. Unless it is said below, a deep level stays put while those edges move, so its depth changes by that edge's shift.", "The level (+1/0) is shallow: no deeper state of its electron was found by a search that began in PBEsol, and a hydrogen-like model with a calculated band mass of 0.14 free-electron masses binds it by roughly 0.01 eV. No negative state was found to be stable in the gap (though the crossing (+1/−1) lies only 0.32 eV inside the conduction band).", "At a charge of +1, it has 5 S at 2.70 to 3.08 Å, where Hg had 4 S at 2.55 Å, and lies 0.6 Å off the site.", "At a charge of −1 it or the atoms near it can rearrange, but the best such structure that was found misses being stable by 0.66 eV where it comes nearest: it has 6 S at 2.72 to 3.20 Å, where Hg had 4 S at 2.55 Å, and lies 0.7 Å off the site, and one S atom has moved 1.1 Å towards the defect's site.", "These energies put the crystal 39 meV per atom above its competing phases of other formulas, so it is taken as level with them, which narrows the chemical potentials' range or fixes them.", "Where La has a partly filled d or f shell, its levels are less sure, since r²SCAN misplaces such a shell. At a charge of −1 the extra electrons spread widely from each of the search's usual starting structures that settled in PBEsol, whose conduction band lies too low. So four distorted starting structures were relaxed again at a k-point where that band lies 0.77 eV higher. The lowest structure that kept those electrons localised was relaxed in r²SCAN at the usual k-point, and kept them there too.", "The remaining notes are on the crystal's structure and ground state.", "Another structure of this formula, one built by analogy in space group P-4m2, lies 5 meV per atom below the crystal.", "Without spin–orbit coupling, a narrow gap in r²SCAN of a compound of Sb, Te, Hg or Tl can be too wide as well as too narrow."], "on_the_method": {"known_error": "Twenty donors' levels were 0.15 eV from measured ones on average, but the seven deeper than 0.1 eV were 0.4 off and the worst 1.4; formation energies were 0.5 eV off for Schottky and Frenkel pairs, nearly all in halides, and a like calculation of neutral oxygen vacancies was 0.8 eV off."}}, "run_times": {"this_property": ["Our DFT code, r²SCAN single point (8 atoms, 54 k-points): 9 s on 4 vCPUs (Intel Xeon).", "Our DFT code, HSE06 single point (8 atoms, 108 k-points): 96 s on 16 vCPUs (Intel Xeon).", "Our DFT code, r²SCAN single point with band energies (8 atoms, 108 k-points, bands at 4 k-points): 12 s on 4 vCPUs (Intel Xeon).", "Our DFT code, r²SCAN DFPT Γ-point phonons, permittivity and Born charges with their ground state (8 atoms, 128 k-points, further k-points of its own for the field's response): 47 s on 16 vCPUs (Intel Xeon).", "pydefect, finite-size charge corrections, 11 runs: 2 s each on 4 vCPUs (Intel Xeon), summing to 22 s.", "Its runs, timed or not, include those on the perfect crystal, and any on an element, but not those behind its hull of competing phases."]}}